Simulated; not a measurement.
{"film": "amorphous Ge₂As₃Se₅", "guest": "Bi", "charge": "+1", "method": "Plane-wave PAW DFT in our DFT code, at Γ, in fixed periodic cells with one added atom of the guest. Many starts were proposed by a learned potential, and r²SCAN found every structure here, with a cutoff of 330 eV, coarse grids and a held total spin. Energies are single points at those structures, with a free spin and the program's search for lower electronic states, in r²SCAN, r²SCAN+rVV10 and PBEsol at 570 eV, and in HSE06 and DD-PBE0 at 510 eV. (The cutoffs are smooth, and the program's warnings quote their upper ends, 10% higher.) Another method may prefer another site, spin or path than r²SCAN's. DD-PBE0 is PBE0 with 1/ε∞ of exact exchange, here 0.14. A full shell with a wide gap was tested for a magnetic state only in r²SCAN. There is no spin–orbit coupling, and no thermal or zero-point term. A cell's highest filled and lowest empty Kohn–Sham levels are given where they lie at the guest, shifted for its images, which can put them outside the gap.", "cells": "The film is modelled by 6 periodic cells, with no surface, which were chosen from 10 for a low energy and a wide gap. First a learned NEP potential quenched them from the melt at a median rate of about 0.5 K/ps under 0.3 GPa, and the learned PET-MAD-S 1.6 annealed those. r²SCAN, in an earlier build of our DFT code, then aged each by keeping whichever of over 100 local disturbances lowered it, and r²SCAN+rVV10 relaxed it to zero stress. This record uses 2 of them.", "check_against_measurements": "This film and charge haven't been checked. In the method's main check, which it missed, singly charged ions' barriers in SiO₂ and As₂Se₃ were about a quarter too low. Six looser comparisons were from 56% too low to 31% too high, and four disputed or doubtful measurements were missed by factors of 2 to 9.", "known_errors": "Cells' barriers scatter by a median 21% of their mean. A missed chain leaves a barrier too high, and a missed site too low. Searched twice as hard from another seed, 11 barriers under 2.8 eV moved by a mean of 7% (37% at worst). Higher ones are usually too high: 11 moved by a mean of 12% (39% at worst), mostly downwards. The RPA, at r²SCAN's structures, differed from 113 full shells' barriers by a mean of 4%, and VASP's r²SCAN from 14 barriers by 1%. In cells four times as large, 9 barriers at charge +1 moved by a mean of 1.4%, and 3 other saddles weren't found again. Real films have rarer and deeper traps, and other defects, than a few small cells do.", "film_alone": {"atoms_in_a_cell": {"As": 30, "Ge": 20, "Se": 50}, "density_g_per_cm3": 4.48, "r²SCAN_permittivity_at_Γ_as_a_median_of_three_cells": {"static": 9.21, "optical": 6.99}, "gap_at_Γ_eV": {"r²SCAN": 1.32, "r²SCAN+rVV10": 1.31, "PBEsol": 1.06, "HSE06": 1.78, "DD-PBE0": 1.85}, "flaws_summed_over_these_cells": {"As with 4 bonds": 1, "Ge with 3 bonds": 2, "Ge with 2 bonds": 2, "Se with 3 bonds": 3, "Se with 1 bonds": 2}}, "definitions": "A cell's barrier is the highest top on the lowest chain of hops found that takes the guest from its lowest site to a site at least 10 Å away, and counts from the lowest site. The search, in r²SCAN, pulled the guest from the low sites in many directions, ran elastic bands between some of them, converged the saddles that mattered, and relaxed to both sides of each. The other methods were run only at the first site and r²SCAN's one or two highest tops, so they can miss their own highest. It's that atom's own barrier, with no field and no other defect. The charge is the whole cell's, and the barrier has no correction for its images. The film's strain energy is that of its atoms as they stand, with the guest taken away, over the untouched film. Its lasting change compares the last site with the first, each emptied and relaxed. Two of the film's atoms count as bonded up to 0.33 Å over their covalent radii's sum, unless both are Si, Ge, B or P and they share two or more N, O or C neighbours. A bond is listed as broken or made only if their distance also changes by over 0.5 Å, and a metal's contacts with metals, Si or Ge aren't listed.", "this_charge's_mean_energy_over_the_stablest_at_mid-gap_eV": {"r²SCAN": 0.34, "HSE06": 0.29}, "methods_spread_percent_of_r²SCAN's": 21, "methods_agree_on_the_cells'_order": true, "by_cell": {"cell 1": {"search": "213 pulls and 16 bands met 147 sites and 17 converged saddles, in 15,071 force calls, of which the last 4,024 gained little or nothing.", "r²SCAN": {"lowest_site": {"film's_bonds_changed": {"broken": {"As–Se": 1, "As–As": 1, "Ge–Se": 1}, "made": {"As–Se": 1, "Ge–Se": 1}}, "neighbours_Å": "Se 2.76, As 2.81, Se 2.99, As 3.10, Se 3.15", "guest's_Bader_charge_e": 0.95, "cell's_moment_μB": 0, "film's_strain_energy_eV": 1.5, "atoms_within_3.6_Å_of_the_guest_xyz": "Se -2.74 0.17 -0.32; As -0.38 1.46 2.37; Se 1.70 -1.44 1.99; As 1.17 2.58 -1.28; Se -1.13 -2.94 0.13; Se -0.38 -0.84 -3.28"}, "highest_top": {"distance_from_the_lowest_site_Å": 4.1, "film's_bonds_changed_since_then": {"broken": {"As–Se": 2, "Ge–Se": 1}, "made": {"As–Se": 1, "As–As": 1, "Ge–Se": 1}}, "neighbours_Å": "Se 2.64, Se 2.89, Se 2.99, As 3.15, Se 3.28", "guest's_Bader_charge_e": 0.93, "cell's_moment_μB": 0.0, "guest's_Hirshfeld_moment_μB": 0.28, "film's_strain_energy_eV": 2.09, "atoms_within_3.6_Å_of_the_guest_xyz": "Se -0.18 -1.49 -2.17; Se 2.47 1.44 -0.42; Se -2.97 0.30 -0.12; As 0.25 1.18 2.90; Se -0.50 -1.12 3.04; Ge 1.08 3.26 -1.04"}, "hops": [{"top_eV": 0.88, "neighbours_at_the_top_Å": "Se 2.75, As 2.80, Se 2.98, As 3.02", "next_site_eV": 0.33, "neighbours_there_Å": "Se 2.75, As 2.80, Se 2.93, As 3.00", "guest_moves_Å": 0.2, "film's_largest_move_Å": 1.6}, {"top_eV": 0.85, "neighbours_at_the_top_Å": "Se 2.81, As 2.81, Se 2.82, As 2.97, As 3.23", "next_site_eV": 0.1, "neighbours_there_Å": "Se 2.74, As 2.76, Se 2.96, Se 2.96", "guest_moves_Å": 1.9, "film's_largest_move_Å": 1.3}, {"top_eV": 0.85, "neighbours_at_the_top_Å": "Se 2.73, As 2.79, Se 3.02, Se 3.04, Se 3.16", "next_site_eV": 0.36, "neighbours_there_Å": "Se 2.71, As 2.77, Se 2.92, Se 2.97", "guest_moves_Å": 0.2, "film's_largest_move_Å": 1.2, "lesser_sites_passed": 2}, {"neighbours_at_the_top_Å": "Se 2.64, Se 2.89, Se 2.99, As 3.15, Se 3.28", "next_site_eV": 1.19, "neighbours_there_Å": "Se 2.70, As 2.79, Se 3.15", "guest_moves_Å": 5.0, "film's_largest_move_Å": 1.4, "lesser_sites_passed": 6}, {"top_eV": 1.72, "top_is": "the highest point of a pull or a band, as no saddle converged", "neighbours_at_the_top_Å": "Se 2.81, Se 2.85", "next_site_eV": 1.36, "neighbours_there_Å": "Se 2.73, Se 2.97, Se 3.06, Se 3.11", "guest_moves_Å": 2.4, "film's_largest_move_Å": 0.7}, {"top_eV": 1.86, "neighbours_at_the_top_Å": "Se 2.73, Se 2.75, Se 3.15", "next_site_eV": 1.36, "neighbours_there_Å": "Se 2.69, Se 2.97, Se 3.10, As 3.15", "guest_moves_Å": 3.6, "film's_largest_move_Å": 0.9, "lesser_sites_passed": 2}], "film's_bonds_changed_at_the_end": {"broken": {"As–Se": 1, "Ge–Se": 1}, "made": {"As–Se": 1, "As–As": 1, "Ge–Se": 1}}, "lasting_change_in_the_film_eV": 0.21}}, "cell 2": {"search": "7 paths that a learned potential proposed, 200 pulls (45 of them drawing together atoms of the film that had lost a bond) and 12 bands met 182 sites and 44 converged saddles, in 20,471 force calls, of which the last 3,891 gained little or nothing.", "r²SCAN": {"lowest_site": {"film's_bonds_changed": {"broken": {"As–Se": 6, "Se–Se": 1}, "made": {"As–Se": 5}}, "neighbours_Å": "Se 2.64, Se 2.71, As 2.85, Se 3.22", "guest's_Bader_charge_e": 0.94, "cell's_moment_μB": 0, "film's_strain_energy_eV": 1.99, "atoms_within_3.6_Å_of_the_guest_xyz": "Se -0.50 2.08 -1.55; Se 0.11 1.42 2.31; As 2.83 -0.03 -0.36; Se 0.56 -2.25 2.23; As 0.62 -1.23 -3.16"}, "highest_top": {"distance_from_the_lowest_site_Å": 8.3, "film's_bonds_changed_since_then": {"broken": {"As–Se": 5}, "made": {"As–Se": 6}}, "neighbours_Å": "Se 2.66, As 2.77, Se 3.00, Se 3.00, Se 3.01", "guest's_Bader_charge_e": 0.98, "cell's_moment_μB": 0, "film's_strain_energy_eV": 2.6}, "hops": [{"top_eV": 0.98, "neighbours_at_the_top_Å": "As 2.74, As 2.79, Se 2.83, Se 3.27", "next_site_eV": 0.46, "neighbours_there_Å": "Se 2.70, As 2.91, As 2.98, Se 3.03", "guest_moves_Å": 3.1, "film's_largest_move_Å": 1.3, "lesser_sites_passed": 1}, {"top_eV": 1.88, "neighbours_at_the_top_Å": "Se 2.65, Se 2.75, Se 2.89, Se 3.25", "next_site_eV": 0.7, "neighbours_there_Å": "Se 2.67, Se 2.67, Se 2.73", "guest_moves_Å": 2.8, "film's_largest_move_Å": 2.7, "lesser_sites_passed": 3}, {"top_eV": 1.82, "neighbours_at_the_top_Å": "Se 2.70, Se 2.72, Se 2.85, Se 3.25", "next_site_eV": 0.26, "neighbours_there_Å": "Se 2.71, Se 2.73, Se 2.76", "guest_moves_Å": 2.8, "film's_largest_move_Å": 3.6}, {"top_eV": 1.9, "neighbours_at_the_top_Å": "Se 2.66, As 2.77, Se 3.00, Se 3.00, Se 3.01", "next_site_eV": 0.69, "neighbours_there_Å": "Se 2.65, Se 2.79, Se 2.86, As 3.16", "guest_moves_Å": 2.2, "film's_largest_move_Å": 3.2, "lesser_sites_passed": 3}, {"top_eV": 1.77, "neighbours_at_the_top_Å": "Se 2.78, Se 2.83, Se 3.01, Se 3.12, As 3.14", "next_site_eV": 1.26, "neighbours_there_Å": "Se 2.67, Ge 2.90, Se 2.99, Se 3.03, Se 3.07, As 3.17", "guest_moves_Å": 1.9, "film's_largest_move_Å": 2.3, "lesser_sites_passed": 1}], "film's_bonds_changed_at_the_end": {"broken": {"As–Se": 5, "Ge–Se": 1}, "made": {"As–Se": 7}}, "lasting_change_in_the_film_eV": -0.13}}}, "doubts": ["Some of these results are doubtful; see the notes after them."], "notes_on_the_results": {"doubts": ["At the highest top in cell 1, in PBEsol, an electron lies in the film, away from the guest.", "At the highest top in cell 1, the state in r²SCAN, r²SCAN+rVV10, HSE06 and DD-PBE0 has opposite spins on different atoms, but the structure was found without spin.", "At the lowest site in cell 1, the guest binds to or undoes a flaw of the cell's own (As with 4 bonds, Ge with 2 bonds, Se with 1 bonds), which may hold some of the charge, and may be rarer in a real film.", "At the lowest site in cell 2, the guest binds to or undoes a flaw of the cell's own (Se with 1 bonds, Se with 3 bonds), which may hold some of the charge, and may be rarer in a real film."]}, "run_times": ["further relaxations at one charge, in r²SCAN at the searches' cutoff, in our DFT code, 2 runs (101 atoms): 215 to 217 s each on one H100.", "a stretch of the search for hops, in r²SCAN at the searches' cutoff, in our DFT code, 4 runs (101 atoms): 953 to 1,104 s each on one H100.", "bands that could complete a lower chain, in r²SCAN at the searches' cutoff, in our DFT code (101 atoms): 76 s on one H100.", "single points in r²SCAN, with the search for lower states, in our DFT code, 8 runs (100 to 101 atoms): 188 to 3,732 s each on 8 vCPUs (AMD EPYC 9755).", "single points in r²SCAN, then r²SCAN+rVV10, then PBEsol, with the search for lower states, in our DFT code, 6 runs (101 atoms): 516 to 2,271 s each on 8 vCPUs (AMD EPYC 9755).", "single points in HSE06, then DD-PBE0, with the search for lower states, in our DFT code, 6 runs (101 atoms): 47 to 60 s each on one H100.", "relaxations of the film with the guest taken out, in r²SCAN at the searches' cutoff, in our DFT code, 2 runs (100 atoms): 942 to 1,952 s each on 4 vCPUs (AMD EPYC 9755).", "searches for saddles and their ends with a learned potential, and not DFT, 2 runs (101 atoms): 534 to 581 s each on one shared H100.", "saddles from proposed paths, in r²SCAN at the searches' cutoff, in our DFT code (101 atoms): 409 s on one H100."]}